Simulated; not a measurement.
{"formula": "Zr4Ta2Ge3C3", "space_group": "C2/c", "property": "Bader charges", "method": {"name": "r²SCAN, with Bader's analysis of the density", "program": "our DFT code", "known_error": "In our tests on over 100 crystals, our DFT code's and VASP's mean charges of an element differed by 0.01 e in the median, and by about 0.3 e at most, in perchlorates, where our DFT code's match a calculation with all the electrons."}, "notes": ["A Bader charge is not an oxidation state: in a salt it's usually smaller, and in an alloy it also counts how the atoms share the space.", "Our own script averages the atoms' charges, and gives any maximum of the density on a bond between two like atoms of a non-metal or metalloid to those atoms.", "Electrons between the atoms, as in an electride, count as an atom's unless the density has a maximum there.", "The values leave out spin–orbit coupling."], "values": {"mean_charges_e": {"Zr": 1.66, "Ta": 1.43, "Ge": -1.08, "C": -2.09}, "mean_basin_volumes_Å3": {"Zr": 13.3, "Ta": 13.8, "Ge": 22.3, "C": 13.2}}, "structure": {"cell": {"a": 9.829, "b": 5.676, "c": 13.833, "beta": 103.85}, "sites": [["Zr", "8f", 0.1165, 0.079, 0.098], ["Zr", "8f", 0.2147, 0.0855, 0.4021], ["Ta", "8f", 0.0577, 0.4141, 0.9162], ["Ge", "4e", 0, 0.8756, 0.25], ["Ge", "8f", 0.1447, 0.4397, 0.249], ["C", "4c", 0.25, 0.25, 0], ["C", "8f", 0.0812, 0.2557, 0.5]], "relaxed_in": "r²SCAN", "starting_structure": "a calculated one from the Open Quantum Materials Database"}, "ground_state": {"method": "r²SCAN", "program": "our DFT code", "energy_above_hull_meV_per_atom": 45, "magnetic_order": "none"}, "run_times": {"this_property": ["Our DFT code, r²SCAN single point with Bader charges (24 atoms, 240 k-points): 63 s on 16 vCPUs (AMD EPYC)."]}}